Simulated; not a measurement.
{"formula": "BaSn3", "space_group": "P6_3/mmc", "property": "surface energy and work function", "of": {"face": "(0 0 0 1)", "termination": "BaSn3, with BaSn3 at 2.71 Å beneath it as cut"}, "method": {"name": "r²SCAN on a slab", "program": "dft", "known_error": "In our r²SCAN tests, work functions were 0.2 eV too low on average and up to 0.7 (37 faces of 16 crystals), and five elements' mean surface energies within 21% of measurement; compounds' are untested."}, "notes": ["The surface stress is rough: in our test on one face of a metal, it went from 0.8 to 1.9 N/m with the mesh and the thickness.", "The cut breaks 12.6 Ba–Sn (3.69 Å) and 12.6 Sn–Sn (3.24 Å) bonds per nm², for the two new faces together.", "The slab is bare and stoichiometric. A learned potential (PET-OMat) chose its cut and starting positions, from which r²SCAN relaxed it. A reconstruction may have been missed, and no other thickness was tried.", "The values leave out spin–orbit coupling.", "The remaining notes are on the crystal's structure and ground state.", "r²SCAN puts grey tin, the reference for Sn, about 0.1 eV per atom too far below white tin, the metal (against the real difference in Mehl et al., arXiv:2010.07168). So a metal's formation energy can be about 0.1 eV too high for each Sn atom, as our fit to measured intermetallics also finds, with a wide scatter. That changes its energy above the hull only where elemental Sn is a competing phase."], "caution": "Some of these results are doubtful; see the notes after them.", "values": {"surface_energy_J_per_m2": 0.35, "work_function_eV": 3.51, "tensile_surface_stress_averaged_over_directions_N_per_m": 0.3, "outer_atoms_move_out_from_slab_middle_A": {"Ba": -0.15, "Sn": 0.08}}, "structure": {"cell": {"a": 7.424, "c": 5.415}, "sites": [["Ba", "2c", "1/3", "2/3", 0.25], ["Sn", "6h", 0.8617, 0.7234, 0.25]], "relaxed_in": "r²SCAN", "starting_structure": "a measured one from the Crystallography Open Database", "slab": {"atoms": 24, "thickness_A": 16.2, "surface_cell": {"a": 7.42, "b": 7.42, "gamma": 120.0}}}, "ground_state": {"method": "r²SCAN", "program": "dft", "energy_above_hull_meV_per_atom": 28, "magnetic_order": "none"}, "notes_on_the_results": {"notes": ["The crystal itself has a stress across the face that comes to 0.6 N/m, so the surface stress may be off by about as much.", "The atoms of so soft a crystal can stay where the learned potential left them, with forces under the limit, so the outer atoms' moves are unsure.", "The remaining notes are on the crystal's structure and ground state.", "Learned potentials relaxed some other structures of this formula and put them higher, and DFT didn't calculate them, so one may still be lower."]}, "run_times": {"this_property": ["The learned potential PET-OMat, first guess at the structure, which DFT may not use (8 atoms): 8 s on 4 vCPUs (AMD EPYC).", "The learned potential PET-OMat, screening and relaxations of candidate slabs, 3 runs (at most 112 atoms): from 27 s (1 face) to 98 s (12 faces) on 16 vCPUs, summing to 2.7 min.", "r²SCAN relaxation in a fixed cell (16 atoms, 35 k-points, cell with vacuum, 4 steps): 40 s on 4 vCPUs (Intel Xeon 6975P-C).", "r²SCAN relaxation in a fixed cell, 2 runs (24 atoms, 25 k-points, cell with vacuum, 5 steps): 19 to 37 s each on 16 vCPUs (AMD EPYC).", "r²SCAN single point, 4 runs: from 11 s (8 atoms, 768 k-points) to 1.7 min (16 atoms, 80 k-points, cell with vacuum) on 4 vCPUs (Intel Xeon), summing to 3.1 min.", "r²SCAN single point, 2 runs (24 atoms, 64 k-points, cell with vacuum): 16 to 42 s each on 16 vCPUs (AMD EPYC).", "Together these used 90 vCPU-minutes.", "These runs were for 3 cuts of its faces together."]}}